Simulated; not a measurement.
{"material": "amorphous Si₉₂B₈ oxide", "nominal_atomic_percent": {"B": 2.7, "O": 66.22, "Si": 31.08}, "how_its_cells_were_made": "The learned potential PET-MAD-S 1.6 cooled 6 melts of about 100 atoms (starting temperature 4400 to 4500 K) at 120 K/ps, with its pressure corrected to DFT's, to 45% of their starting temperature, and then to 300 K in a few ps. VASP, in r²SCAN+rVV10 without spin, then relaxed each glass's atoms and volume at 0 K. Springs kept the hot anions from pairing. So fast a quench leaves more disorder than a real glass has, and the composition may really crystallise or unmix.", "cell": "Number 3 of 5. One cell's values scatter about the glass's.", "atoms_in_the_cell": {"B": 2, "O": 65, "Si": 31}, "structure": {"method": "A learned potential's quench, last relaxed in r²SCAN+rVV10 by our DFT code.", "cubic_cell_side_angstrom": 11.486, "positions_angstrom": {"B": [[6.22, 2.46, 3.76], [10.86, 2.03, 1.37]], "O": [[7.38, 9.98, 7.46], [6.8, 2.4, 10.15], [9.99, 0.96, 4.53], [5.82, 5.58, 3.13], [1.28, 8.96, 4.65], [10.04, 1.66, 10.05], [1.0, 1.71, 9.32], [6.61, 1.16, 3.66], [7.05, 0.83, 6.43], [5.55, 8.02, 3.7], [10.44, 7.65, 4.97], [10.22, 6.07, 9.83], [0.07, 3.89, 10.53], [0.39, 9.22, 10.25], [6.5, 0.96, 1.04], [8.04, 6.11, 11.22], [5.86, 10.19, 5.24], [6.34, 4.83, 9.5], [4.94, 6.28, 5.59], [9.68, 8.19, 11.32], [2.68, 10.9, 5.81], [0.18, 2.98, 4.97], [2.73, 6.29, 7.1], [7.36, 7.96, 9.04], [2.85, 10.39, 9.97], [6.01, 2.9, 7.65], [2.02, 8.35, 8.47], [9.44, 5.6, 6.47], [10.56, 10.01, 3.68], [11.44, 7.76, 2.64], [0.38, 1.8, 0.45], [6.13, 4.73, 0.62], [0.94, 10.79, 8.21], [3.67, 9.79, 3.73], [11.24, 1.2, 6.89], [8.46, 11.23, 2.63], [11.13, 5.17, 3.38], [10.37, 5.98, 1.0], [3.55, 8.46, 5.97], [5.82, 3.07, 2.62], [8.37, 3.84, 8.36], [8.45, 10.44, 5.15], [1.48, 5.89, 1.65], [5.59, 6.96, 10.61], [3.82, 4.56, 1.68], [2.37, 1.41, 7.3], [4.3, 11.14, 7.92], [4.55, 1.38, 5.97], [9.17, 8.07, 7.15], [9.42, 2.95, 6.2], [5.22, 9.36, 9.67], [3.35, 6.36, 3.51], [4.99, 7.37, 7.98], [9.44, 9.65, 9.16], [1.26, 5.84, 9.19], [10.23, 10.79, 11.41], [5.98, 10.36, 2.57], [11.12, 2.73, 2.49], [9.59, 1.57, 1.08], [1.94, 4.0, 3.38], [6.25, 3.03, 5.01], [7.95, 0.19, 10.68], [5.18, 0.34, 10.33], [10.92, 4.22, 8.05], [0.13, 7.01, 7.18]], "Si": [[11.45, 6.22, 2.17], [6.55, 0.98, 10.9], [7.16, 10.74, 6.05], [5.76, 7.9, 9.3], [4.37, 10.7, 9.48], [0.97, 0.91, 7.92], [6.53, 5.66, 10.87], [10.17, 7.05, 6.44], [11.37, 5.01, 9.4], [6.89, 3.45, 8.9], [5.4, 4.49, 2.01], [4.07, 7.1, 6.69], [5.29, 9.61, 3.82], [6.9, 0.19, 2.4], [0.02, 2.28, 10.43], [9.5, 4.17, 7.26], [11.31, 8.61, 4.01], [9.37, 11.05, 3.97], [2.74, 9.5, 5.03], [1.56, 9.71, 9.25], [3.51, 0.44, 6.74], [0.35, 3.71, 3.55], [9.56, 6.59, 11.22], [1.52, 6.89, 7.98], [9.41, 0.67, 11.18], [5.99, 2.05, 6.28], [4.9, 6.58, 4.0], [8.35, 8.93, 8.21], [2.64, 5.22, 2.56], [10.58, 1.98, 5.64], [10.3, 9.45, 10.52]]}}, "density": {"method": "The volume that VASP's r²SCAN+rVV10 gave after the learned potential's quench.", "known_error": "It was 4% from the measured density (root mean square) in 45 oxide glasses and dense films.", "g_per_cm3": 2.12}, "thermal_conductivity": {"method": "Calculated by the harmonic theory of Allen and Feldman, in r²SCAN+rVV10 without spin, by our plane-wave PAW DFT code. That relaxed the cell's atoms again at its volume, to 0.003 eV/Å, and found its force constants by perturbation theory, at 500 eV and Γ. They were interpolated to 4×4×4 wavevectors, with the long-ranged forces of the Born charges. A mode's diffusivity sums its couplings to the others by the heat flux, and we gave that sum's delta function a Gaussian's standard deviation of 1.5 meV, which is four spacings of the lower half of the modes. The modes have Bose–Einstein statistics, and the structure is frozen at every temperature. Anharmonicity, the long free paths of sound waves, any electrons' heat and a film's interfaces are left out.", "known_error": "It usually reads low, and it failed its check on films. For about 55 bulk oxide glasses at room temperature, it gave a median 0.8 of the measured value, and 0.65 to 1.1 for eight in ten. About a quarter of those were measured as diffusivities, which we multiplied by our own heat capacities. For 19 oxide and nitride films the median was 0.8 too, but that range was 0.5 to 1.6, and it predicted the changes between one laboratory's films no better than assuming none. In–Zn and In–Ga–Zn oxides read 0.45 to 0.75, and no oxide of Hf or Zr could be checked. Other temperatures are nearly unchecked, and the cold values can be much lower still, as Si₃N₄'s was at 100 K.", "at_300_k_w_per_m_k": 0.971, "along_x_y_and_z_at_300_k_w_per_m_k": [1.03, 1.04, 0.849], "by_temperature_w_per_m_k": {"100 K": 0.494, "150 K": 0.683, "200 K": 0.812, "250 K": 0.904, "300 K": 0.971, "400 K": 1.06, "500 K": 1.12, "600 K": 1.16}}, "dielectric_response": {"method": "Perturbation theory in r²SCAN+rVV10 by our DFT code, on a shifted 2×2×2 mesh, with the ions' part from the harmonic modes at Γ. One soft mode can dominate that part in a cell.", "known_error": "These weren't themselves checked against measurements. In 356 oxide cells both constants were a median 2% above those of a method in VASP, whose static constant erred by about 25% against measured oxides. That one was 1.6 to 1.8 times too high for five of nine films with much La or Zr, and only 0.4 to 0.6 of the four highest measured constants, those of Nb₂O₅, SrTa₂O₆, LaLuO₃ and a bismuth borate.", "electronic_dielectric_constant": 2.08, "static_dielectric_constant": 3.61, "mean_born_charges_e": {"B": 2.15, "O": -1.6, "Si": 3.22}}, "notes_on_the_results": {"remarks": ["One melt gave no relaxation. The relaxation stalled."]}, "run_times": ["r²SCAN+rVV10 relaxation, perturbation theory with a field and Allen–Feldman sums in our DFT code (98 atoms): 457 s on 16 vCPUs (AMD EPYC)."]}